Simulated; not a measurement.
{"formula": "Sr2Ga3Al5", "space_group": "P-4m2", "property": "orbital make-up of the electronic states", "method": {"name": "r²SCAN, with Löwdin's projections of the states", "program": "our DFT code", "known_error": "In our tests on 61 crystals, our DFT code and VASP agreed within 0.05 eV on a centre and 1 point on a share nine times in ten, but another choice of orbitals often changes a share by 10 to 60% of itself, and typically moves a centre by 0.1 eV, or by 0.3 for an early metal's d and 0.7 for a metal's p."}, "notes": ["Our DFT code projects the states on free atoms' orbitals, made orthogonal by Löwdin's method, and our own script averages over energy, so counts and shares are approximate.", "A shell's centre is the mean energy of the middle 80% of its filled states, over all its element's atoms, and its marks are the means around their 10% and 90% points. Its count includes its share of the bonds, so a formally empty shell has one too.", "Energies are from the Fermi level, and states are counted down to −17 eV. A shell may have gaps between its marks, so its centre is a mean and needn't be a level. Weight in a distant band can pull a mark far out, and the centre too.", "Densities of states are of both spins, and are converged to about 5%, except beside narrow peaks and in dips. Those at the Fermi level are averaged over about 0.1 eV, so beside a steep edge they take in its tail.", "The rest of the states lies in shells that aren't named, such as most elements' outer s, or in no orbital, as between the atoms. Most metals' empty p shells aren't projected on, so their neighbours' counts and shares take in part of that weight.", "The empty d shell of Sr is projected on for the shares, and not for the counts.", "The d shell of Sr is wide enough to take in part of the neighbours' states, so its weight at the Fermi level can be too high."], "values": {"filled_shells": {"Ga 4s": {"electrons_per_atom": 1.1, "centre_eV": -6.9, "lower_mark_eV": -9.8, "upper_mark_eV": -2.7}, "Ga 4p": {"electrons_per_atom": 2.4, "centre_eV": -3.3, "lower_mark_eV": -7.5, "upper_mark_eV": -0.9}, "Al 3p": {"electrons_per_atom": 2.3, "centre_eV": -3.34, "lower_mark_eV": -7.6, "upper_mark_eV": -0.9}}, "states_at_the_fermi_level_per_eV_per_atom": 0.24, "mean_states_per_eV_per_atom_in_ranges_from_the_fermi_level": {"−1.5 to 0 eV": 0.3, "−0.3 to 0 eV": 0.21, "0 to 0.3 eV": 0.22, "0 to 1.5 eV": 0.38}, "shares_at_the_fermi_level_percent": {"Al 3p": 37, "Ga 4p": 24, "Sr 4d": 15, "Ga 4s": 7, "the rest": 18}, "states_at_the_fermi_level_per_eV_per_atom_of_its_element": {"Sr 4d": 0.18, "Ga 4s": 0.052, "Ga 4p": 0.19, "Al 3p": 0.17}}, "structure": {"cell": {"a": 4.419, "c": 11.007}, "sites": [["Sr", "2g", 0, 0.5, 0.2451], ["Ga", "1a", 0, 0, 0], ["Ga", "2g", 0, 0.5, 0.8691], ["Al", "1b", 0.5, 0.5, 0], ["Al", "1c", 0.5, 0.5, 0.5], ["Al", "1d", 0, 0, 0.5], ["Al", "2g", 0, 0.5, 0.6369]], "relaxed_in": "r²SCAN", "starting_structure": "a calculated one from the Alexandria database"}, "ground_state": {"method": "r²SCAN", "program": "our DFT code", "energy_above_hull_meV_per_atom": 34, "magnetic_order": "none"}, "notes_on_the_results": {"notes": ["Within 1.5 eV of the Fermi level the density of states, per eV and atom and averaged over about 0.1 eV, is highest (0.54) at +0.75 eV. Within 1.5 eV of the Fermi level it is lowest (0.20) at −0.05 eV.", "The remaining notes are on the crystal's structure and ground state.", "Another structure of this formula, one from Alexandria in space group Ibam, lies 22 meV per atom below the crystal."]}, "run_times": {"this_property": ["Our DFT code, r²SCAN single point with density of states, 2 runs (10 atoms, 256 k-points, 1,350-point k-mesh for the density of states): 22 to 36 s each on 16 vCPUs.", "Of these, the runs added for the analysis of the shells (methods run: r²SCAN) used 9.6 vCPU-minutes.", "Of these, the runs added for the analysis of the Fermi level (methods run: r²SCAN) used 5.9 vCPU-minutes.", "A calculation may also rest on runs that weren't added for it."]}}